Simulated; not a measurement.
{"formula": "SrCaMgSbP", "space_group": "Cmc2_1", "property": "spin–orbit splittings at the band edges", "method": {"name": "r²SCAN with spin–orbit coupling", "program": "dft", "known_error": "In our tests on 11 semiconductors with no atom heavier than tellurium, r²SCAN's split-off energies were typically 5% under the measured ones (in Carrier and Wei, arXiv:cond-mat/0403409), while its gaps are usually too narrow, and its spin splittings have had only one test against measurement (Sakano et al., arXiv:1205.3005)."}, "notes": ["The bands, and so the gap, were made self-consistent with spin–orbit coupling, with no atom moved.", "Coordinates of k are in the reciprocal axes of the conventional cell.", "The remaining notes are on the crystal's structure and ground state.", "The gap in r²SCAN+rVV10 is typically 20 to 30% too narrow, by our tests."], "caution": "Some of these results are doubtful; see the notes after them.", "structure": {"cell": {"a": 4.42, "b": 16.774, "c": 7.64}, "sites": [["Sr", "4a", 0, 0.2158, 0], ["Ca", "4a", 0, 0.0372, 0.3718], ["Mg", "4a", 0, 0.4034, 0.2028], ["Sb", "4a", 0, 0.4323, 0.5782], ["P", "4a", 0, 0.1656, 0.6154]], "relaxed_in": "r²SCAN+rVV10", "starting_structure": "a calculated one from the Open Quantum Materials Database"}, "values": {"r²SCAN_gap_without_the_coupling_eV": 1.22, "r²SCAN_gap_with_the_coupling_eV": 1.15, "valence_top_at": "near k = (0.01, 0.01, 0)", "conduction_bottom_at": "zone-boundary point k = (0, 1, 0)", "valence_spin_splitting_meV": 27, "valence_spin_splitting_coefficient_α_eV_Å": 0.67, "conduction_spin_splitting_meV": 0, "conduction_spin_splitting_coefficient_α_eV_Å": "under 0.05"}, "ground_state": {"method": "r²SCAN+rVV10", "program": "dft", "energy_above_hull_meV_per_atom": 15, "magnetic_order": "none"}, "notes_on_the_results": {"notes": ["Without the coupling, the valence edge at Γ has three levels within 326 meV. With it, the second pair of levels there lies 253 meV lower than the first, and the third 429 meV lower. The closest fit to one threefold level has a split-off energy of 213 meV. That doesn't count as a value, since levels so far apart may be unrelated, and fit by chance.", "Without the coupling, the conduction edge isn't a threefold level that lies clear of the other bands, so it gets no split-off energy.", "Spins at the valence edge: the band's two branches lie 27 meV apart. The edge lies 0.020 Å⁻¹ from Γ, where time reversal makes them meet, and 6.1 meV higher than the band there. Near Γ they part by 2αk, with a linear coefficient α of 0.67 eV Å along [1 0 0], 0.07 along [0 1 0], and next to nothing at right angles to both. The spins keep mostly to one axis, along [0 1 0]. Their component along it makes up 99% of their squared length, with each direction of k weighted by its splitting squared. Rashba's pattern makes up 41% of the spins' squared length, with the same weights.", "Spins at the conduction edge: the band's two branches lie within 1 meV of each other. Near the zone-boundary point k = (0, 1, 0) they have no splitting that is linear in k, or one with a coefficient under 0.05 eV Å. The fit gives about 0.026, which is too small to be resolved here."]}, "run_times": {"this_property": ["r²SCAN single point, 2 runs (10 atoms): 10 s (45 k-points) and 33 s (160 k-points) on 4 vCPUs (AMD EPYC).", "r²SCAN single point with band energies, 2 runs (10 atoms, 45 k-points): 22 s (bands at 8 k-points) and 31 s (bands at 62 k-points) on 4 vCPUs (AMD EPYC).", "r²SCAN+SOC single point with band energies (10 atoms, 45 k-points, with a search for the band edges over many further k-points): 45 s on 16 vCPUs (AMD EPYC).", "Together these used 18 vCPU-minutes."]}}